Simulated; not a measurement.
{"formula": "V3Sn", "space_group": "Pm-3n", "property": "vacancy", "of": {"defect": "Sn vacancy", "ends_as": "V on Sn's site beside a vacancy of V", "charge": 0}, "method": {"name": "r²SCAN supercell, relaxed in a fixed cell", "program": "dft", "known_error": "In 25 pure metals the vacancy's energy was 0.3 eV from the measured one on average and up to 1.1 eV off; no alloy or metallic compound was checked, and of magnetic compounds only two oxides, whose O vacancies were 0.3 and 0.9 eV too high."}, "notes": ["It is in an antiferromagnetic supercell of 64 atoms that repeats every 10.1 Å.", "In the compound the chemical potential of Sn is at most its element's, and wherever it is lower, the vacancy costs less by as much.", "The values leave out spin–orbit coupling.", "The remaining notes are on the crystal's structure and ground state.", "r²SCAN can give a metal moments that are too large, or that the real one lacks, and can choose the wrong order.", "r²SCAN's large moments on V made several metals' volumes over 5% too large in our tests."], "caution": "The crystal's structure or ground state is in some doubt; see the notes after the results.", "values": {"formation_energy_with_its_atom_put_in_its_element_eV": 3.56, "the_same_with_no_atom_moved_eV": 4.41, "element_as": "grey Sn (space group Fd-3m)", "change_of_net_moment_muB": 3.4}, "structure": {"cell": {"a": 5.027}, "sites": [["V", "6c", 0.25, 0, 0.5], ["Sn", "2a", 0, 0, 0]], "relaxed_in": "r²SCAN", "starting_structure": "a measured one from the Crystallography Open Database"}, "ground_state": {"method": "r²SCAN", "program": "dft", "energy_above_hull_meV_per_atom": 0, "magnetic_order": "antiferromagnetic"}, "notes_on_the_results": {"notes": ["Relaxing moves the nearest atoms: 12 V by 0.05 to 2.72 Å inwards. One V atom moves into the empty site and leaves its own, so the defect is an antisite beside a vacancy of V. The distances that shorten by 0.4 Å or more, to under 3.6 Å, are 3 V–V from 4.68 to 2.65 Å, 1 V–V from 5.57 to 2.64 Å, 1 V–V from 5.03 to 2.68 Å and 1 V–V from 4.72 to 2.75 Å.", "A learned potential (PET-OMat) gave DFT its first guess. It also pushed the atoms around this vacancy to look for other minima, and the lowest that it reached in that way led DFT to the form that counts. Such a search can miss a still lower one. Also relaxed: the same site from the undistorted crystal, 0.60 eV higher (its largest move is V's 0.14 Å).", "The remaining notes are on the crystal's structure and ground state.", "In its magnetic order, a distortion strains the crystal by up to 0.3% and shifts atoms by up to 0.04 Å, which is averaged out in the structure that is given.", "Spin–orbit coupling takes the ground state's density of states at the Fermi level from 0.18 to 0.30 per eV per atom."]}, "run_times": {"this_property": ["The learned potential PET-OMat, relaxations of a supercell with a vacancy (63 atoms, 1 defect position): 46 s on 16 vCPUs (Intel Xeon).", "r²SCAN relaxation in a fixed cell, 3 runs (3×3×3 k-mesh, spin-polarised): from 28 min (63 atoms, 6 steps) to 1.8 h (63 atoms, 7 steps) on 16 vCPUs, summing to 3.0 h.", "r²SCAN single point (8 atoms, 1,024 k-points, spin-polarised): 43 s on 16 vCPUs (AMD EPYC).", "r²SCAN single point (8 atoms, 6×6×6 k-mesh, spin-polarised): 23 s on 4 vCPUs (AMD EPYC).", "r²SCAN single point, 2 runs (63 atoms, spin-polarised): 25 min (3×3×3 k-mesh) and 2.6 h (128 k-points) on 32 vCPUs (AMD EPYC).", "r²SCAN single point, with its SCF unconverged (63 atoms, 3×3×3 k-mesh, spin-polarised): 37 min on 16 vCPUs (AMD EPYC).", "Together these used 156 vCPU-hours.", "Its runs, timed or not, include those on the perfect crystal, but not any shared ones behind its element's energy."]}}